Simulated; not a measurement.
{"formula": "LiNiGaF6", "space_group": "P4_2nm", "property": "Bader charges", "method": {"name": "r²SCAN+U (U = 2.4 eV on Ni), with Bader's analysis of the density", "program": "our DFT code", "known_error": "In our tests on over 100 crystals, our DFT code's and VASP's mean charges of an element differed by 0.01 e in the median, and by about 0.3 e at most, in perchlorates, where our DFT code's match a calculation with all the electrons."}, "notes": ["A Bader charge is not an oxidation state: in a salt it's usually smaller, and in an alloy it also counts how the atoms share the space.", "Our own script averages the atoms' charges, and gives any maximum of the density on a bond between two like atoms of a non-metal or metalloid to those atoms.", "The remaining notes are on the crystal's structure and ground state.", "In our tests on five chlorides and bromides, the gap in r²SCAN with a U was up to 1.5 eV too narrow. We have tested no fluoride, whose gap may be several eV too narrow.", "r²SCAN+U can choose the wrong magnetic order, or give one to a crystal that really has none."], "values": {"mean_charges_e": {"Li": 0.92, "Ni": 1.52, "Ga": 2.21, "F": -0.77}, "mean_basin_volumes_Å3": {"Li": 2.9, "Ni": 8.8, "Ga": 6.5, "F": 12.8}}, "structure": {"cell": {"a": 4.605, "c": 8.969}, "sites": [["Li", "2a", 0, 0, 0], ["Ni", "2a", 0, 0, 0.3299], ["Ga", "2a", 0, 0, 0.6659], ["F", "4c", 0.1927, 0.1927, 0.5067], ["F", "4c", 0.1933, 0.1933, 0.8236], ["F", "4c", 0.2082, 0.2082, 0.1654]], "relaxed_in": "r²SCAN+U (U = 2.4 eV on Ni)", "starting_structure": "a calculated one from the Alexandria database"}, "ground_state": {"method": "r²SCAN+U", "program": "our DFT code", "energy_above_hull_meV_per_atom": 0, "magnetic_order": "antiferromagnetic"}, "run_times": {"this_property": ["Our DFT code, r²SCAN+U single point with Bader charges (36 atoms, 96 k-points, spin-polarised): 3.3 min on 16 vCPUs (Intel Xeon)."]}}